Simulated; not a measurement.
{"formula": "ZnBeGe2N4", "space_group": "I-4", "property": "point defect", "of": {"defect": "Zn vacancy"}, "method": {"name": "r²SCAN supercell at one k-point, searched from several starting structures in PBEsol, corrected for its size, and set against HSE06's band edges", "program": "VASP 6.6.1, with our DFT code for the band edges and the permittivity, and pydefect 0.10.1 for the correction", "known_error": "This sort of defect wasn't checked systematically, but donors' levels deeper than 0.1 eV were 0.4 eV from measured ones on average, and anion vacancies' 0.6 eV, and localised holes were up to 0.8 eV too deep; formation energies were 0.5 eV off for Schottky and Frenkel pairs, nearly all in halides, and a like calculation of neutral oxygen vacancies was 0.8 eV off."}, "notes": ["Charges from +4 to −2 were calculated, in a supercell of 80 atoms whose images lie 9.7 Å apart. There, at one mean-value k-point, away from Γ, VASP relaxed 40 defect structures with PBEsol, and then, with r²SCAN, the best at each charge that the defect held. A relaxation stops, often at its first step in the second functional, once it is predicted to gain under 4 meV more in the first or 8 meV in the second, and that gain is counted. One that runs out of steps may have up to 50 meV left. The size correction (after Kumagai and Oba) uses a static permittivity of 9.7 to 9.8 by axis.", "At a charge of 0 or above, the vacancy's holes can bond the anions around it in many ways. So further starting structures brought those anions together, or moved one towards the empty site. The most promising new structures, if any, were also relaxed in r²SCAN, and count where it finds them clearly lower. A still lower one isn't ruled out.", "The remaining notes are on the crystal's structure and ground state.", "The gap in r²SCAN is typically 20 to 30% too narrow, by our tests."], "caution": "Some of these results are doubtful; see the notes after them.", "values": {"host_band_gap_eV": 3.83, "stable_charges": null, "transition_levels": [{"charges": "0/-1", "above_valence_band_eV": null, "below_conduction_band_eV": null}, {"charges": "-1/-2", "above_valence_band_eV": 1.76, "below_conduction_band_eV": 2.07, "kind": "hole localised at the defect"}], "formation_energy_with_fermi_level_at_valence_band_top_eV": {"+2": 4.53, "0": null, "-1": 6.42, "-2": 8.18}, "formation_energy_with_fermi_level_in_mid_gap_eV": 4.35, "growth_for_these_energies": {"chemical_potentials_from_elements_at_0_K_eV": {"Zn": 0.0}, "in_equilibrium_with": ["the phases into which the crystal would decompose, in its place", "elemental Ge", "elemental Zn", "solid ZnGeN₂ from the Materials Project"]}, "unpaired_electrons": {"-1": 1, "-2": 0}, "capture_of_a_carrier": {"charge_before": -1, "captures": "electron", "zero_phonon_line_eV": 2.07, "relaxation_energy_eV": 0.58, "mean_phonon_energy_meV": 70, "huang_rhys_factor": 8.3, "classical_barrier_to_nonradiative_capture_eV": 0.95, "emission_peak_if_radiative_eV": 1.49, "emission_width_at_300_K_eV": 0.51}}, "structure": {"cell": {"a": 4.352, "c": 8.648}, "sites": [["Zn", "2a", 0, 0, 0], ["Be", "2c", 0, 0.5, 0.25], ["Ge", "2b", 0, 0, 0.5], ["Ge", "2d", 0, 0.5, 0.75], ["N", "8g", 0.2286, 0.2429, 0.3658]], "relaxed_in": "r²SCAN", "starting_structure": "a calculated one from the Open Quantum Materials Database"}, "ground_state": {"method": "r²SCAN", "program": "our DFT code", "energy_above_hull_meV_per_atom": 38, "magnetic_order": "none"}, "notes_on_the_results": {"notes": ["Aligned by the mean electrostatic potential, HSE06's valence-band top lies 0.63 eV below r²SCAN's, and its conduction-band bottom 0.23 eV above r²SCAN's, whose gap is 2.96 eV with the supercell's settings. Unless it is said below, a deep level stays put while those edges move, so its depth changes by that edge's shift.", "The level (0/−1) isn't given: a further hole may well be held like the one before it, but this method can't show how deeply. At the level (−1/−2) the hole is localised on a single N (one with 1 Be and 2 Ge neighbours). Its energy is taken from the orbital that it empties, in the distorted cell with that orbital filled, since r²SCAN would spread it out, and moves with the valence-band top from r²SCAN to HSE06.", "At a charge of −2, its 4 nearest N (at first 2.00 Å away) move by under 0.05 Å on average. At a charge of +2, one N atom nearby moves 2.2 Å, into the empty site, and then has 3 N at 1.53 to 1.61 Å. At a charge of −1 the defect has the localised hole. 63% of its orbital is on one N, with 8% on another N nearby. The first N's bond to Be, of 1.72 Å, lengthens by 0.06 Å, and its 2 bonds to Ge, of 1.82 Å, lengthen by 0.06 Å.", "By these energies the crystal can't form from N₂ at 1000 K and 1 bar (−1.03 eV for N), so, of the growths that its competing phases allow, the one that needs the least of that gas is taken, whether or not it is the best. These energies put the crystal 38 meV per atom above its competing phases of other formulas, so it is taken as level with them, which narrows the chemical potentials' range or fixes them.", "At a charge of −1 the defect can capture an electron from the conduction-band bottom, which frees 2.07 eV. The atoms then move, by 1.4 amu^½ Å in mass-weighted distance, and give 0.58 eV to phonons, so the emission peaks at 1.49 eV. Of that relaxation, 0.16 eV is the correction for the cell's size, mostly for the ions' polarisation beyond it. The motion and its forces are only those within the cell. By the forces that set off that motion, the phonons' mean energy is 70 meV, and so the Huang–Rhys factor is 8.3. That makes the band 0.47 eV wide at half its height in the cold, and 0.51 eV at 300 K. The two states' parabolas cross 0.95 eV up, which is the classical barrier to capture without light. Any error in HSE06's gap passes into these energies. Stiff modes rule the phonons' mean energy, so the Huang–Rhys factor is a lower bound. In our tests in GaN, this method's emission peaks were 0.15 to 0.9 eV too low.", "These further numbers aren't settled. States at a charge of +3 and 0 aren't counted, since this method can't put a further, loosely held hole on the same footing as the trapped first one. If they are counted, then by r²SCAN's own states, at +4, +3, +2, +1, 0, −1 and −2, without the trapped one, (+3/+2) lies 0.17 eV above the valence-band top, (+2/0) lies 0.32 eV above the valence-band top, (0/−2) lies 1.51 eV above the valence-band top and the metastable (0/−1) lies 1.85 eV below the conduction-band bottom. A carrier in a wide orbital is counted from its band edge there, and moves with it from r²SCAN to HSE06. The energy of so spread a hole depends on the cell. At its one k-point, the perfect crystal's highest filled level lies 0.11 eV below the valence-band top.", "Whether a charge more positive than 0 is stable isn't known, since that turns on an energy that this method can't give.", "These numbers aren't settled, and are only for information. The charges that came out stable are +2, −1 and −2. With the Fermi level at the valence-band top, the formation energy came out at 5.39 eV at a charge of +1 and 6.30 eV or less at 0. A bound isn't a run's energy, but that of the next charge with a weakly bound carrier added. Counted from the valence-band top, the runs put the level (+2/−1) at 0.63 eV.", "At a charge of +2 it has in effect become N on Zn's site beside a vacancy of N. No barrier to that change was calculated, so a plain vacancy may persist, with other levels. Only the nearest neighbours are listed, so longer bonds may be left out. HSE06 often makes so wide a gap too narrow, by a few tenths of an eV or, in the widest, by over 2 eV, so levels may lie further from one edge or both than is given, and one just inside the true gap may be missed. The edges' error also passes into the formation energies of charged states, and of those with a shallow or localised carrier."]}, "run_times": {"this_property": ["Our DFT code, r²SCAN single point (8 atoms, 128 k-points): 4 s on 4 vCPUs (AMD EPYC 9R45).", "Our DFT code, HSE06 single point (8 atoms, 128 k-points): 15 s on 16 vCPUs (AMD EPYC).", "Our DFT code, r²SCAN single point with band energies (8 atoms, 245 k-points, bands at 4 k-points): 8 s on 4 vCPUs (AMD EPYC).", "Our DFT code, r²SCAN DFPT Γ-point phonons, permittivity and Born charges with their ground state (8 atoms, 6×6×6 k-mesh, further k-points of its own for the field's response): 18 s on 16 vCPUs (AMD EPYC).", "pydefect, finite-size charge corrections, 46 runs: 2 to 3 s each on 4 vCPUs, summing to 96 s.", "Its runs, timed or not, include those on the perfect crystal, and any on an element, but not those behind its hull of competing phases."]}}